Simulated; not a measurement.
{"formula": "Ba1.5Sr0.5ZnWO6", "space_group": "Fm-3m", "property": "random alloy", "of": {"alloy": "(Ba1-xSrx)2ZnWO6", "x": 0.25}, "method": {"name": "r²SCAN on a special quasirandom cell of 120 atoms, at 0 K and without the entropy of mixing; the gap is HSE06's without spin–orbit coupling, self-consistent on one k-point, plus what a dense mesh adds in the end members, and with degenerate band edges averaged", "program": "The DFT code, and icet 4.0 for the arrangement", "known_error": "In our tests on 35 oxides of early transition metals to which it gave over 4 eV, HSE06's gap was always wider than the measured one, mostly an edge of absorption, by 1.0 eV on average; in 15 alloys, mostly of tetrahedral semiconductors, its bowing was 0.2 eV off on average."}, "notes": ["The gap with spin–orbit coupling is HSE06's, less the 0.02 eV that the coupling takes from the end members' gaps in r²SCAN, in proportion.", "In our tests two codes' mixing energies differed by up to 1.3 meV per atom, which here would be 0.03 eV in the interaction parameter.", "The distances are means over each shared site's 12 nearest atoms."], "caution": "Some of these results are doubtful; see the notes after them.", "values": {"band_gap_eV": 4.51, "band_gap_with_spin_orbit_eV": 4.49, "gap_type": "indirect", "valence_top_at": "Γ", "conduction_bottom_at": "X", "least_direct_gap_eV": 4.57, "gaps_to_the_conduction_edge_at_other_points_eV": {"L": 4.91}, "bowing_at_this_x_eV": 0.06, "end_members_gaps_in_this_structure_eV": {"Ba2ZnWO6": 4.51, "Sr2ZnWO6": 4.5}, "mixing_energy_meV_per_atom": 2.3, "interaction_parameter_eV_per_shared_site": 0.06, "formation_energy_eV_per_atom": -2.701, "density_g_per_cm3": 7.49, "volume_Å3_per_atom": 13.2, "volume_above_vegards_law_percent": 0.0, "mean_nearest_neighbour_distances_Å": {"Ba–O": 2.87, "Sr–O": 2.83}}, "structure": {"cell": {"a": 8.082}, "sites": [[{"Ba": 0.75, "Sr": 0.25}, "8c", 0.25, 0.25, 0.25], ["Zn", "4a", 0, 0, 0], ["W", "4b", 0.5, 0.5, 0.5], ["O", "24e", 0.2619, 0, 0]], "relaxed_in": "r²SCAN", "starting_structure": "one between the relaxed Ba2ZnWO6 and Sr2ZnWO6, both begun in the structure of Ba2ZnWO6, which is a calculated one from the Materials Project"}, "ground_state": {"method": "r²SCAN", "program": "dft", "energy_above_hull_meV_per_atom": 5}, "notes_on_the_results": {"notes": ["By a learned potential, Sr2ZnWO6 would distort in this structure and gain 12 meV per atom. Its energy and volume leave that out, while the alloy's cell was free to distort, so the mixing energy may be too low, and the departure from Vegard's law may be the distortion's.", "The structure is the supercell's average, in Ba2ZnWO6's symmetry, and the atoms lie up to 0.07 Å from its sites. A learned potential took the relaxation's first steps, and DFT finished it.", "The formation energy is relative to bcc Ba, fcc Sr (ferromagnetic in r²SCAN, unlike the real metal; the moments lower that metal by about 8 meV per Sr atom), hcp Zn, bcc W and O₂ molecules.", "Another structure of this formula, one from the Materials Project in space group R3m, lies 1 meV per atom above the crystal, which counts as a tie, and has nearly the same volume."]}, "run_times": {"this_property": ["r²SCAN single point, 3 runs (10 atoms): from 6 s (7×7×7 k-mesh) to 7 s (4×4×4 k-mesh) on 4 vCPUs, summing to 20 s.", "r²SCAN relaxation (10 atoms, 4×4×4 k-mesh, 4 steps): 5 s on 4 vCPUs (Intel Xeon 6975P-C).", "r²SCAN single point with band energies, 3 runs (10 atoms, 4×4×4 k-mesh): from 6 s (bands at 17 k-points) to 10 s (bands at 34 k-points) on 4 vCPUs (AMD EPYC), summing to 24 s.", "r²SCAN+SOC single point with band energies (10 atoms, 4×4×4 k-mesh, bands at 8 k-points): 14 s on 4 vCPUs (AMD EPYC).", "The learned potential PET-MAD, first guess at the structure, which DFT may not use (10 atoms): 11 s on 4 vCPUs (AMD EPYC).", "r²SCAN single point, 4 runs (10 atoms): from 7 s (4×4×4 k-mesh, spin-polarised) to 13 s (7×7×7 k-mesh) on 4 vCPUs (Intel Xeon), summing to 43 s.", "r²SCAN relaxation (10 atoms, 4×4×4 k-mesh, 4 steps): 8 s on 4 vCPUs (Intel Xeon).", "r²SCAN relaxation (120 atoms, 2×2×2 k-mesh, 4 steps): 3.4 min on 16 vCPUs (Intel Xeon).", "r²SCAN single point with band energies, 4 runs (10 atoms): from 6 s (12 k-points, bands at 4 k-points) to 14 s (4×4×4 k-mesh, bands at 34 k-points) on 4 vCPUs (Intel Xeon), summing to 36 s.", "r²SCAN single point with band energies (120 atoms, 1 k-point, bands at 20 k-points): 2.0 min on 16 vCPUs (Intel Xeon).", "The learned potential PET-MAD, relaxations of the shaken end members, with the choice of their supercell (120 atoms): 95 s on 4 vCPUs (Intel Xeon).", "HSE06 single point with band energies, 4 runs (10 atoms, bands at 4 k-points): from 13 s (4×4×4 k-mesh) to 23 s (12 k-points) on 16 vCPUs (Intel Xeon), summing to 68 s.", "icet and the learned potential PET-MAD, search for a special quasirandom structure, and its relaxation to start DFT from (120 atoms): 39 s on 4 vCPUs (Intel Xeon).", "r²SCAN+SOC single point with band energies, 2 runs (10 atoms, 12 k-points, bands at 4 k-points): 13 s each on 4 vCPUs (Intel Xeon).", "HSE06 single point with unfolded bands (120 atoms, 1 k-point, bands at 4 k-points): 57 min on 16 vCPUs (Intel Xeon).", "Together these used 17 vCPU-hours.", "Of these, the runs added for a random alloy's supercell (methods run: r²SCAN, a learned potential, HSE06, r²SCAN+SOC) used 17 vCPU-hours.", "A calculation may also rest on runs that weren't added for it.", "Its runs, timed or not, include those on its pure end members."]}}